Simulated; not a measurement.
{"formula": "Hf3Cu2Au", "space_group": "P4mm", "property": "magnetic moments under pressure", "method": {"name": "r²SCAN, from cells of slightly less and more volume with the shape and atoms relaxed, at 0 K", "program": "dft", "known_error": "In our tests of r²SCAN on three strongly magnetic metals, the net moment's fall with pressure was within 12% of the measured one in two of them, but three times too small in YFe₂, and in 29 crystals whose d ln m/d ln V was 1 or more, another meta-GGA found no magnetic order in half, and typically differed by a factor of two in the rest."}, "notes": ["The values leave out spin–orbit coupling."], "caution": "Some of these results are doubtful; see the notes after them.", "structure": {"cell": {"a": 3.313, "c": 9.66}, "sites": [["Hf", "1a", 0, 0, 0], ["Hf", "1a", 0, 0, 0.3313], ["Hf", "1b", 0.5, 0.5, 0.5352], ["Cu", "1a", 0, 0, 0.6904], ["Cu", "1b", 0.5, 0.5, 0.1614], ["Au", "1b", 0.5, 0.5, 0.8361]], "relaxed_in": "r²SCAN", "starting_structure": "a calculated one from the Open Quantum Materials Database"}, "values": {"log_moment_slope_with_log_volume": null, "hydrostatic_bulk_modulus_GPa": 139}, "ground_state": {"method": "r²SCAN", "program": "dft", "energy_above_hull_meV_per_atom": 72, "magnetic_order": "ferromagnetic", "kind_of_order_is_decided_in_this_method": false}, "notes_on_the_results": {"notes": ["With 2% less and more volume (steps of 0.02 in ln V), and the shape and atoms relaxed, in the same magnetic order, the pressure changes by +2.90 and −2.66 GPa, which is a bulk modulus of 139 GPa. Each 1% of volume changes a by 0.36% and c by 0.29%.", "The integral of the spin density's size, which is 0.06 μB per atom, changes by +3.41% when squeezed and by −6.17% when stretched. Those make no single slope, as where the spin state changes. The squeezed side alone gives a d ln m/d ln V of −1.70 and the stretched side −3.08, and neither counts as a result.", "The remaining notes are on the crystal's structure and ground state.", "The magnetic order is undecided, since a rougher run with opposed spins, which are slight within the atomic spheres, ended near or below parallel spins and wasn't followed up. DFT often gives a metal weak moments that the real one lacks, so this one's may not be real."]}, "run_times": {"this_property": ["r²SCAN relaxation in a fixed cell, 7 runs (6 atoms, 864 k-points, spin-polarised): from 30 s to 74 s (both of those: 3 steps) on 16 vCPUs (Intel Xeon), summing to 6.2 min."]}}